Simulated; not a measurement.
{"formula": "PbHClF2", "space_group": "P2_1/m", "property": "electric field gradients and quadrupole couplings", "method": {"name": "r²SCAN", "program": "dft", "known_error": "In our tests on 74 crystals, 83 quadrupole couplings of various elements lay typically 10% from the measured ones, and within 25% four times in five, though small ones can be far off."}, "notes": ["The gradients are for atoms at rest. Vzz is the tensor's principal value of largest size. A coupling is the size of eQVzz/h, for the isotope's tabulated quadrupole moment Q (Stone, IAEA, INDC(NDS)-0833, 2021). A site's number counts its element's sites in the structure's order.", "Spin–orbit coupling is left out, which can move the gradients at and beside Pb. In our tests it moved some heavy elements' by next to nothing, and Bi's in Bi₂Se₃ by over half.", "We haven't compared a gradient at Pb with measurement, so the known error doesn't cover it.", "Our tests had no ²H.", "The remaining notes are on the crystal's structure and ground state.", "Without spin–orbit coupling, the gap in r²SCAN of a halide of Tl or Pb is typically about 10% too narrow.", "With spin–orbit coupling a gap in r²SCAN is usually too narrow, so it needn't be nearer the real one than the gap without."], "caution": "Some of these results are doubtful; see the notes after them.", "values": {"sites": {"Pb": {"Vzz_1e21_V_per_m2": 4.77, "asymmetry": 0.95}, "H": {"Vzz_1e21_V_per_m2": 1.98, "asymmetry": 0.0, "isotope": "2H", "quadrupole_coupling_size_MHz": 0.137, "highest_NQR_line_MHz": 0.103}, "Cl": {"Vzz_1e21_V_per_m2": -2.53, "asymmetry": 0.68, "Vzz_axis": "along b", "isotope": "35Cl", "quadrupole_coupling_size_MHz": 5.01, "highest_NQR_line_MHz": 2.69}, "F1": {"Vzz_1e21_V_per_m2": 3.51, "asymmetry": 0.21}, "F2": {"Vzz_1e21_V_per_m2": 17.4, "asymmetry": 0.12}}}, "structure": {"cell": {"a": 5.249, "b": 4.203, "c": 7.212, "beta": 102.99}, "sites": [["Pb", "2e", 0.1592, 0.25, 0.25], ["H", "2e", 0.3765, 0.25, 0.8732], ["Cl", "2e", 0.7312, 0.25, 0.4429], ["F", "2e", 0.1158, 0.25, 0.8836], ["F", "2e", 0.5688, 0.25, 0.8779]], "relaxed_in": "r²SCAN", "starting_structure": "a calculated one from the Alexandria database"}, "ground_state": {"method": "r²SCAN", "program": "dft", "energy_above_hull_meV_per_atom": 0, "magnetic_order": "none"}, "notes_on_the_results": {"notes": ["By Löwdin's projections, Cl's p orbital along the axis of Vzz holds 1.86 electrons, and the two across it 1.81 each on average. These counts move charge from anions to cations, so they compare only between sites with like neighbours, and to about 0.03 electron. In our tests an imbalance of under 0.2 electron followed the gradient poorly.", "Where the asymmetry is near 1, Vzz's sign and axis say little."]}, "run_times": {"this_property": ["r²SCAN single point with electric field gradients (10 atoms, 240 k-points): 25 s on 4 vCPUs (Intel Xeon).", "r²SCAN single point (10 atoms, 240 k-points): 38 s on 4 vCPUs (Intel Xeon).", "Together these used 4.2 vCPU-minutes."]}}